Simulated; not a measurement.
{"formula": "KVP4O12", "space_group": "C2/m", "property": "magnetic ground state among collinear orders", "method": {"name": "r²SCAN+U (U = 1 eV on V)", "program": "dft", "known_error": "On oxides and halides with a U in our tests, it told rightly whether a magnet has a net moment or is an antiferromagnet in 158 of 184, missed measured ordered moments by 0.3 μB on average, and gave an order to 10 of 11 that really have none. Its competing phases and elements may have used any of our builds. Put on one zero, their energies agreed within 0.13 meV per atom in nine of ten, but about one magnetic run in fifty ended in another state."}, "notes": ["The moments are spins alone, and a site's is that within a sphere whose radius is about 0.4 of its atom's shortest bond.", "In our tests on oxides, the gap in r²SCAN with a U missed measured ones by 0.5 eV on average, and was about as often too wide as too narrow."], "caution": "Some of these results are doubtful; see the notes after them.", "values": {"magnetic_order": "ferromagnetic", "kind_of_order_is_decided_in_this_method": false, "net_moment_μB_per_formula_unit": 2.0, "magnetisation_T": 0.087, "site_moments_μB": {"V": 1.55}, "list_of_orders": [{"order": "spins opposed in all of the V–V pairs at 5.24 Å, all at 6.15 Å and none at 8.45 Å", "energy_meV_per_magnetic_atom": -0.2}, {"order": "spins opposed in all of the V–V pairs at 5.24 Å, all at 6.15 Å and all at 8.45 Å", "energy_meV_per_magnetic_atom": -0.2}, {"order": "spins opposed in all of the V–V pairs at 5.24 Å, half at 6.15 Å and half at 8.45 Å", "energy_meV_per_magnetic_atom": -0.1}, {"order": "spins opposed in all of the V–V pairs at 5.24 Å, none at 6.15 Å and none at 8.45 Å", "energy_meV_per_magnetic_atom": -0.1}, {"order": "parallel spins", "energy_meV_per_magnetic_atom": 0}]}, "structure": {"cell": {"a": 16.894, "b": 12.298, "c": 5.237, "beta": 101.44}, "sites": [["K", "4i", 0.0924, 0, 0.7347], ["V", "4e", 0.25, 0.25, 0], ["P", "8j", 0.0761, 0.2212, 0.1683], ["P", "8j", 0.1874, 0.3804, 0.4696], ["O", "4g", 0, 0.2839, 0], ["O", "4i", 0.3454, 0, 0.6033], ["O", "8j", 0.0518, 0.1226, 0.2901], ["O", "8j", 0.1064, 0.3141, 0.3805], ["O", "8j", 0.1375, 0.2089, 0.9955], ["O", "8j", 0.2123, 0.3735, 0.7596], ["O", "8j", 0.2494, 0.351, 0.3135]], "relaxed_in": "r²SCAN+U (U = 1 eV on V)", "starting_structure": "a guess, made by putting other elements into another crystal's structure, and relaxing or resizing it with learned potentials"}, "ground_state": {"method": "r²SCAN+U", "program": "dft", "energy_above_hull_meV_per_atom": 0}, "notes_on_the_results": {"notes": ["By their coarse meshes of k-points, the list's energies can be several meV off.", "The lowest orders that were compared lie within 1 meV per magnetic atom of each other, so in this method the crystal would order only below about 10 K, if at all, unless other pairs of spins couple more strongly.", "The magnetic order is undecided, since the lowest states are too close to rank with confidence. One of them has opposed spins and no net moment, and the values are for another.", "This is the lowest state found from 11 collinear starts. The list's distances and energies, per V, are from rougher runs with fewer k-points, on the structure relaxed from parallel spins. The differences below zero are too small for those runs to tell, and the lowest had no final run. The gap depends on the order: in r²SCAN+U and on the same k-points, another state, with opposed spins and no net moment, has a gap that is 0.06 eV wider. In the rougher runs, an opposed order at −0.2 meV per V has a gap in r²SCAN+U that is 0.20 eV wider than parallel spins'. The list leaves out further states, from −0.1 up.", "The electrons with a U may settle in several states, and this is the lowest that a search found in this cell."]}}